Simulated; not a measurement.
{"formula": "Sc3MgHf", "space_group": "P2_1/m", "property": "magnetic ground state among collinear orders", "method": {"name": "r²SCAN", "program": "dft", "known_error": "On metals with no moment on V to Ni or in an f shell in our tests, it told rightly whether a magnet has a net moment or is an antiferromagnet in 4 of 7, gave moments to 7 of 18 that have no magnetic order, and made weak magnets' moments several times too large. Its competing phases and elements may have used any of our builds. Put on one zero, their energies agreed within 0.13 meV per atom in nine of ten, but about one magnetic run in fifty ended in another state."}, "notes": ["The moments are spins alone, and a site's is that within a sphere whose radius is about 0.4 of its atom's shortest bond.", "A label such as Sc1 counts that element's sites, in the structure's order.", "The values with spin–orbit coupling rest on a further run, with no atom moved and the spins started along c. All the others leave it out.", "r²SCAN can give a metal moments that are too large, or that the real one lacks, and can choose the wrong order."], "caution": "Some of these results are doubtful; see the notes after them.", "structure": {"cell": {"a": 5.684, "b": 5.168, "c": 8.53, "beta": 109.03}, "sites": [["Sc", "2e", 0.1486, 0.25, 0.1012], ["Sc", "2e", 0.3358, 0.25, 0.5039], ["Sc", "2e", 0.7404, 0.25, 0.2867], ["Mg", "2e", 0.9243, 0.25, 0.7017], ["Hf", "2e", 0.5195, 0.25, 0.9005]], "relaxed_in": "r²SCAN", "starting_structure": "a calculated one from the Alexandria database"}, "values": {"magnetic_order": "antiferromagnetic", "kind_of_order_is_decided_in_this_method": false, "net_moment_μB_per_formula_unit": 0.0, "site_moments_μB": {"Sc1": [0.05, -0.05], "Sc2": [0.52, -0.52], "Sc3": [0.41, -0.41], "Mg": [0.04, -0.04], "Hf": [0.25, -0.25]}, "with_spin_orbit": {"sizes_of_spin_moments_μB": {"Sc": {"from": 0.05, "to": 0.51}, "Hf": 0.23}}, "without_it_on_the_same_k_points": {"sizes_of_spin_moments_μB": {"Sc": {"from": 0.05, "to": 0.52}, "Hf": 0.25}}, "list_of_orders": [{"order": "parallel spins", "energy_meV_per_magnetic_atom": 0}, {"order": "the ground state's order (spins opposed in all of the Hf–Sc3 pairs at 3.12 Å, none at 3.15 Å and none of the Sc2–Sc2 pairs at 3.21 Å)", "energy_meV_per_magnetic_atom": 0.5}, {"order": "spins opposed in all of the Hf–Sc1 pairs at 3.12 Å and half of the Sc2–Sc2 pairs at 3.21 Å", "energy_meV_per_magnetic_atom": 10.2}]}, "ground_state": {"method": "r²SCAN", "program": "dft", "energy_above_hull_meV_per_atom": 63}, "notes_on_the_results": {"notes": ["By their coarse meshes of k-points, the list's energies can be several meV off.", "The magnetic order is undecided, since the lowest states are too close to rank with confidence. One of them has a net moment of 2.4 μB per formula unit, and the values are for another. Spins are parallel out to 5.17 Å, and opposed in all of the Sc3–Sc3 pairs at 5.42 Å and in none of the Sc2–Sc3 pairs at 5.60 Å. The spins form (001) layers 1.7 to 4.6 Å apart, three up and three down.", "This is the lowest state found from 40 collinear starts. The list's distances and energies, per magnetic atom, are from rougher runs with fewer k-points, on the structure relaxed from parallel spins. With the two compared states relaxed and with the full k-points, this state lies 1.1 meV per magnetic atom below parallel spins. The list leaves out further states, from +14.3 up. The atoms that count as magnetic here are 2/3 of the Sc."]}}